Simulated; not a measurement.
{"formula": "ZnNiVO4", "space_group": "C222_1", "property": "effective masses", "method": {"name": "r²SCAN+U without spin–orbit coupling or phonons, as the bare bands' conductivity masses, averaged over each edge's carriers at 300 K", "program": "The DFT code and BoltzTraP2 26.3.1"}, "notes": ["A carrier's mass is the harmonic mean over directions.", "The distance to the next band is the least at one k-point, among the states within 0.1 eV of the edge.", "The moments are held in their order, which a real crystal may have lost at 300 K. Another order, even of nearly the same energy, can halve or double a heavy mass.", "Values are capped at 50 mₑ. A heavier mass is only rough, and the interpolation's noise can make it far too light.", "These masses can depend strongly on the U, and with the same U two codes differed by a quarter in one of our tests. Real carriers in such a crystal may hop as small polarons, which are left out.", "The remaining notes are on the crystal's structure and ground state.", "In our tests on oxides, the gap in r²SCAN with a U missed measured ones by 0.5 eV on average, and was about as often too wide as too narrow.", "r²SCAN+U can choose the wrong magnetic order, or give one to a crystal that really has none."], "caution": "Some of these results are doubtful; see the notes after them.", "values": {"electron_mass_mₑ": "over 50", "electron_masses_by_direction_mₑ": {"along a": 49, "along c": "over 50", "along b": "over 50"}, "electron_density_of_states_mass_mₑ": 20, "effective_density_of_conduction_states_at_300_K_per_cm3": 2.3e+21, "distance_to_the_next_conduction_band_of_its_spin_eV": 0.0, "hole_mass_mₑ": 12, "hole_masses_by_direction_mₑ": {"along b": 7.5, "along c": 9.4, "along a": "over 50"}, "hole_density_of_states_mass_mₑ": 9.7, "effective_density_of_valence_states_at_300_K_per_cm3": 7.6e+20, "distance_to_the_next_valence_band_of_its_spin_eV": 0.0}, "structure": {"cell": {"a": 8.218, "b": 8.427, "c": 8.386}, "sites": [["Zn", "4a", 0.2495, 0, 0], ["Zn", "4b", 0, 0.2509, 0.25], ["Ni", "8c", 0.1263, 0.1264, 0.626], ["V", "8c", 0.1287, 0.3704, 0.8773], ["O", "8c", 0.1083, 0.3722, 0.6398], ["O", "8c", 0.122, 0.1441, 0.8691], ["O", "8c", 0.121, 0.3893, 0.1067], ["O", "8c", 0.1475, 0.1172, 0.3753]], "relaxed_in": "r²SCAN+U (U = 2.4 eV on Ni and 1 eV on V)", "starting_structure": "a guess, made by putting other elements into another crystal's structure, and relaxing or resizing it with learned potentials"}, "ground_state": {"method": "r²SCAN+U", "program": "dft", "energy_above_hull_meV_per_atom": 0, "magnetic_order": "antiferromagnetic"}, "notes_on_the_results": {"notes": ["Electrons: 48.6 mₑ along a, 54 along c and 150 along b, with a harmonic mean of 65. Their density-of-states mass, with all bands and valleys, is 20.1 mₑ. At the edge's own wavevector, the next band of its spin lies 0.02 eV higher. Among the states within 0.1 eV of the edge, that vertical distance falls to zero.", "Holes: 7.51 mₑ along b, 9.39 along c and 67 along a, with a harmonic mean of 11.8. Their density-of-states mass, with all bands and valleys, is 9.69 mₑ. At the edge's own wavevector, the next band of its spin lies 0.06 eV lower. Among the states within 0.1 eV of the edge, that vertical distance falls to zero.", "The gap of these bands, 1.33 eV, is well under HSE06's, 2.94, but HSE06 can overstate the gaps of such compounds, so either may be the nearer.", "The magnetic cell is twice as large as the crystal's primitive cell. That folds the bands, so the next band can be the same one, brought from another wavevector."], "on_the_method": {"known_error": "We have no test on magnets or on bands as narrow as its electrons' and holes', whose masses depend strongly on the functional and the U, and whose real carriers often hop as small polarons."}}, "run_times": {"this_property": ["r²SCAN+U single point with band energies, 7 runs (56 atoms, 96 k-points, spin-polarised): from 65 s (bands at 1 k-point) to 8.1 min (bands at 160 k-points) on 16 vCPUs (AMD EPYC), summing to 38 min.", "BoltzTraP2, band interpolation and Boltzmann transport (56 atoms, 24 bands, 132 irreducible k-points): 4 s on 4 vCPUs (AMD EPYC).", "Together these used 10 vCPU-hours."]}}